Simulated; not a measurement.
{"series": "on amorphous InGaZnO₄ with 6.9 OH per nm²: first M(NMe₂)₃ binds at O–H and loses NMe₂ as HNMe₂; and in this step H₂O replaces the grafted group's NMe₂ with OH, releasing HNMe₂", "what_changes": "the central atom M", "about": "These values are gathered from the members' own records, and the series may have further members that aren't given here. A pair of members is compared in the methods that have both. The methods disagree on it if two put it in opposite orders, each by more than any stated margin, and it's otherwise too close to tell if one is within that margin. Signs are counted likewise. A percentage is null where the mean size is within the margin. Agreement between methods doesn't show that they're right.", "quantities": [{"quantity": "the barrier from the lowest earlier minimum on the surface to the saddle, in eV", "methods_and_checks": ["Plane-wave PAW DFT on slabs in the DFT code, with no zero-point terms. A learned potential proposed the structures, r²SCAN+rVV10 converged them, and any other method is a single point on those. This sort of step missed our check against measurements. Against 4 measured apparent activation energies, of silanes with silica's OH and of water with Al–CH₃, with zero-point terms added, r²SCAN+rVV10 was off by 0.27 eV on average (31% of their mean size), and too low in 2. On the same structures the error was 0.26 eV (30%) in HSE06-D3(BJ), 0.28 eV (33%) in rev-vdW-DF2, 0.48 eV (56%) in RPBE. Of 5 differences over 0.3 eV between those cases, r²SCAN+rVV10 had the right sign in 3, and was off by 0.45 eV (55%) on average. One reference was measured in supercritical CO₂, and one is our slope through two measured rates. No barrier of a metal precursor, or on a nitride, was checked. As a rough test of energies, one molecule's ligand exchanges in r²SCAN+rVV10 released this share of a whole cycle's measured heat, which includes the film's condensation: 72% for Al₂O₃. RPBE has no dispersion term, so can put a state that dispersion binds, as it does a large adsorbed molecule, far too high. The methods' agreement is therefore also counted without it."], "members": [{"member": "Ga", "note": "Its own record lists a doubt. It lies at whichever site of one amorphous patch its own search chose, so a difference from another member can be that of their sites.", "r²SCAN+rVV10": 0.68, "HSE06-D3(BJ)": 0.77, "rev-vdW-DF2": 0.68, "RPBE": 0.56, "ωB97M-V": 0.79}, {"member": "In", "note": "Its own record lists a doubt. It lies at whichever site of one amorphous patch its own search chose, so a difference from another member can be that of their sites.", "r²SCAN+rVV10": 0.35, "HSE06-D3(BJ)": 0.35, "rev-vdW-DF2": 0.35, "RPBE": 0.18}], "agreement": {"margin": 0.03, "all methods but RPBE": {"on_each_member's_sign": {"agree": 2, "disagree": 0}, "on_each_pair's_order": {"agree": 1, "disagree": 0}}, "all methods": {"on_each_member's_sign": {"agree": 2, "disagree": 0}, "on_each_pair's_order": {"agree": 1, "disagree": 0}}, "HSE06-D3(BJ) against r²SCAN+rVV10": {"on_each_member's_sign": {"agree": 2, "disagree": 0}, "on_each_pair's_order": {"agree": 1, "disagree": 0}, "mean_difference": 0.045, "mean_absolute_difference_as_percent_of_the_mean_size": 8.7, "mean_absolute_difference_in_changes_between_members_as_percent_of_their_mean_size": 27.3}, "rev-vdW-DF2 against r²SCAN+rVV10": {"on_each_member's_sign": {"agree": 2, "disagree": 0}, "on_each_pair's_order": {"agree": 1, "disagree": 0}, "mean_difference": 0.0, "mean_absolute_difference_as_percent_of_the_mean_size": 0.0, "mean_absolute_difference_in_changes_between_members_as_percent_of_their_mean_size": 0.0}, "RPBE against r²SCAN+rVV10": {"on_each_member's_sign": {"agree": 2, "disagree": 0}, "on_each_pair's_order": {"agree": 1, "disagree": 0}, "mean_difference": -0.145, "mean_absolute_difference_as_percent_of_the_mean_size": 28.2, "mean_absolute_difference_in_changes_between_members_as_percent_of_their_mean_size": 15.2}}}, {"quantity": "the largest rise on the whole way from the reactants to the products, any desorption included, in eV", "methods_and_checks": ["Plane-wave PAW DFT on slabs in the DFT code, with no zero-point terms. A learned potential proposed the structures, r²SCAN+rVV10 converged them, and any other method is a single point on those. This sort of step missed our check against measurements. Against 4 measured apparent activation energies, of silanes with silica's OH and of water with Al–CH₃, with zero-point terms added, r²SCAN+rVV10 was off by 0.27 eV on average (31% of their mean size), and too low in 2. On the same structures the error was 0.26 eV (30%) in HSE06-D3(BJ), 0.28 eV (33%) in rev-vdW-DF2, 0.48 eV (56%) in RPBE. Of 5 differences over 0.3 eV between those cases, r²SCAN+rVV10 had the right sign in 3, and was off by 0.45 eV (55%) on average. One reference was measured in supercritical CO₂, and one is our slope through two measured rates. No barrier of a metal precursor, or on a nitride, was checked. As a rough test of energies, one molecule's ligand exchanges in r²SCAN+rVV10 released this share of a whole cycle's measured heat, which includes the film's condensation: 72% for Al₂O₃. RPBE has no dispersion term, so can put a state that dispersion binds, as it does a large adsorbed molecule, far too high. The methods' agreement is therefore also counted without it."], "members": [{"member": "Ga", "note": "Its own record lists a doubt. It lies at whichever site of one amorphous patch its own search chose, so a difference from another member can be that of their sites.", "r²SCAN+rVV10": 0.68, "HSE06-D3(BJ)": 0.77, "rev-vdW-DF2": 0.68, "RPBE": 0.56, "ωB97M-V": 0.79}, {"member": "In", "note": "Its own record lists a doubt. It lies at whichever site of one amorphous patch its own search chose, so a difference from another member can be that of their sites.", "r²SCAN+rVV10": 1.48, "HSE06-D3(BJ)": 1.37, "rev-vdW-DF2": 1.31, "RPBE": 0.67}], "agreement": {"margin": 0.03, "all methods but RPBE": {"on_each_member's_sign": {"agree": 2, "disagree": 0}, "on_each_pair's_order": {"agree": 1, "disagree": 0}}, "all methods": {"on_each_member's_sign": {"agree": 2, "disagree": 0}, "on_each_pair's_order": {"agree": 1, "disagree": 0}}, "HSE06-D3(BJ) against r²SCAN+rVV10": {"on_each_member's_sign": {"agree": 2, "disagree": 0}, "on_each_pair's_order": {"agree": 1, "disagree": 0}, "mean_difference": -0.01, "mean_absolute_difference_as_percent_of_the_mean_size": 9.3, "mean_absolute_difference_in_changes_between_members_as_percent_of_their_mean_size": 25.0}, "rev-vdW-DF2 against r²SCAN+rVV10": {"on_each_member's_sign": {"agree": 2, "disagree": 0}, "on_each_pair's_order": {"agree": 1, "disagree": 0}, "mean_difference": -0.085, "mean_absolute_difference_as_percent_of_the_mean_size": 7.9, "mean_absolute_difference_in_changes_between_members_as_percent_of_their_mean_size": 21.2}, "RPBE against r²SCAN+rVV10": {"on_each_member's_sign": {"agree": 2, "disagree": 0}, "on_each_pair's_order": {"agree": 1, "disagree": 0}, "mean_difference": -0.465, "mean_absolute_difference_as_percent_of_the_mean_size": 43.1, "mean_absolute_difference_in_changes_between_members_as_percent_of_their_mean_size": 86.3}}}, {"quantity": "the saddle's energy from the gas, in eV", "methods_and_checks": ["Plane-wave PAW DFT on slabs in the DFT code, with no zero-point terms. A learned potential proposed the structures, r²SCAN+rVV10 converged them, and any other method is a single point on those. This sort of step missed our check against measurements. Against 4 measured apparent activation energies, of silanes with silica's OH and of water with Al–CH₃, with zero-point terms added, r²SCAN+rVV10 was off by 0.27 eV on average (31% of their mean size), and too low in 2. On the same structures the error was 0.26 eV (30%) in HSE06-D3(BJ), 0.28 eV (33%) in rev-vdW-DF2, 0.48 eV (56%) in RPBE. Of 5 differences over 0.3 eV between those cases, r²SCAN+rVV10 had the right sign in 3, and was off by 0.45 eV (55%) on average. One reference was measured in supercritical CO₂, and one is our slope through two measured rates. No barrier of a metal precursor, or on a nitride, was checked. As a rough test of energies, one molecule's ligand exchanges in r²SCAN+rVV10 released this share of a whole cycle's measured heat, which includes the film's condensation: 72% for Al₂O₃. RPBE has no dispersion term, so can put a state that dispersion binds, as it does a large adsorbed molecule, far too high. The methods' agreement is therefore also counted without it."], "members": [{"member": "Ga", "note": "Its own record lists a doubt. It lies at whichever site of one amorphous patch its own search chose, so a difference from another member can be that of their sites.", "r²SCAN+rVV10": 0.0, "HSE06-D3(BJ)": 0.16, "rev-vdW-DF2": 0.09, "RPBE": 0.35, "ωB97M-V": 0.16}, {"member": "In", "note": "Its own record lists a doubt. It lies at whichever site of one amorphous patch its own search chose, so a difference from another member can be that of their sites.", "r²SCAN+rVV10": -0.37, "HSE06-D3(BJ)": -0.31, "rev-vdW-DF2": -0.29, "RPBE": -0.1}], "agreement": {"margin": 0.03, "all methods but RPBE": {"on_each_member's_sign": {"agree": 1, "disagree": 0, "too_close_to_tell": 1}, "on_each_pair's_order": {"agree": 1, "disagree": 0}}, "all methods": {"on_each_member's_sign": {"agree": 1, "disagree": 0, "too_close_to_tell": 1}, "on_each_pair's_order": {"agree": 1, "disagree": 0}}, "HSE06-D3(BJ) against r²SCAN+rVV10": {"on_each_member's_sign": {"agree": 1, "disagree": 0, "too_close_to_tell": 1}, "on_each_pair's_order": {"agree": 1, "disagree": 0}, "mean_difference": 0.11, "mean_absolute_difference_as_percent_of_the_mean_size": 59.5, "mean_absolute_difference_in_changes_between_members_as_percent_of_their_mean_size": 27.0}, "rev-vdW-DF2 against r²SCAN+rVV10": {"on_each_member's_sign": {"agree": 1, "disagree": 0, "too_close_to_tell": 1}, "on_each_pair's_order": {"agree": 1, "disagree": 0}, "mean_difference": 0.085, "mean_absolute_difference_as_percent_of_the_mean_size": 45.9, "mean_absolute_difference_in_changes_between_members_as_percent_of_their_mean_size": 2.7}, "RPBE against r²SCAN+rVV10": {"on_each_member's_sign": {"agree": 1, "disagree": 0, "too_close_to_tell": 1}, "on_each_pair's_order": {"agree": 1, "disagree": 0}, "mean_difference": 0.31, "mean_absolute_difference_as_percent_of_the_mean_size": 167.6, "mean_absolute_difference_in_changes_between_members_as_percent_of_their_mean_size": 21.6}}}, {"quantity": "the adsorption energy, in eV", "methods_and_checks": ["Plane-wave PAW DFT on slabs in the DFT code, with no zero-point terms. A learned potential proposed the structures, r²SCAN+rVV10 converged them, and any other method is a single point on those. This sort of step missed our check against measurements. Against 4 measured apparent activation energies, of silanes with silica's OH and of water with Al–CH₃, with zero-point terms added, r²SCAN+rVV10 was off by 0.27 eV on average (31% of their mean size), and too low in 2. On the same structures the error was 0.26 eV (30%) in HSE06-D3(BJ), 0.28 eV (33%) in rev-vdW-DF2, 0.48 eV (56%) in RPBE. Of 5 differences over 0.3 eV between those cases, r²SCAN+rVV10 had the right sign in 3, and was off by 0.45 eV (55%) on average. One reference was measured in supercritical CO₂, and one is our slope through two measured rates. No barrier of a metal precursor, or on a nitride, was checked. As a rough test of energies, one molecule's ligand exchanges in r²SCAN+rVV10 released this share of a whole cycle's measured heat, which includes the film's condensation: 72% for Al₂O₃. RPBE has no dispersion term, so can put a state that dispersion binds, as it does a large adsorbed molecule, far too high. The methods' agreement is therefore also counted without it."], "members": [{"member": "Ga", "note": "Its own record lists a doubt. It lies at whichever site of one amorphous patch its own search chose, so a difference from another member can be that of their sites.", "r²SCAN+rVV10": -0.68, "HSE06-D3(BJ)": -0.62, "rev-vdW-DF2": -0.58, "RPBE": -0.22, "ωB97M-V": -0.63}, {"member": "In", "note": "Its own record lists a doubt. It lies at whichever site of one amorphous patch its own search chose, so a difference from another member can be that of their sites.", "r²SCAN+rVV10": -0.72, "HSE06-D3(BJ)": -0.67, "rev-vdW-DF2": -0.64, "RPBE": -0.28}], "agreement": {"margin": 0.03, "all methods but RPBE": {"on_each_member's_sign": {"agree": 2, "disagree": 0}, "on_each_pair's_order": {"agree": 1, "disagree": 0}}, "all methods": {"on_each_member's_sign": {"agree": 2, "disagree": 0}, "on_each_pair's_order": {"agree": 1, "disagree": 0}}, "HSE06-D3(BJ) against r²SCAN+rVV10": {"on_each_member's_sign": {"agree": 2, "disagree": 0}, "on_each_pair's_order": {"agree": 1, "disagree": 0}, "mean_difference": 0.055, "mean_absolute_difference_as_percent_of_the_mean_size": 7.9, "mean_absolute_difference_in_changes_between_members_as_percent_of_their_mean_size": 25.0}, "rev-vdW-DF2 against r²SCAN+rVV10": {"on_each_member's_sign": {"agree": 2, "disagree": 0}, "on_each_pair's_order": {"agree": 1, "disagree": 0}, "mean_difference": 0.09, "mean_absolute_difference_as_percent_of_the_mean_size": 12.9, "mean_absolute_difference_in_changes_between_members_as_percent_of_their_mean_size": 50.0}, "RPBE against r²SCAN+rVV10": {"on_each_member's_sign": {"agree": 2, "disagree": 0}, "on_each_pair's_order": {"agree": 1, "disagree": 0}, "mean_difference": 0.45, "mean_absolute_difference_as_percent_of_the_mean_size": 64.3, "mean_absolute_difference_in_changes_between_members_as_percent_of_their_mean_size": 50.0}}}, {"quantity": "the reaction energy, in eV", "methods_and_checks": ["Plane-wave PAW DFT on slabs in the DFT code, with no zero-point terms. A learned potential proposed the structures, r²SCAN+rVV10 converged them, and any other method is a single point on those. This sort of step missed our check against measurements. Against 4 measured apparent activation energies, of silanes with silica's OH and of water with Al–CH₃, with zero-point terms added, r²SCAN+rVV10 was off by 0.27 eV on average (31% of their mean size), and too low in 2. On the same structures the error was 0.26 eV (30%) in HSE06-D3(BJ), 0.28 eV (33%) in rev-vdW-DF2, 0.48 eV (56%) in RPBE. Of 5 differences over 0.3 eV between those cases, r²SCAN+rVV10 had the right sign in 3, and was off by 0.45 eV (55%) on average. One reference was measured in supercritical CO₂, and one is our slope through two measured rates. No barrier of a metal precursor, or on a nitride, was checked. As a rough test of energies, one molecule's ligand exchanges in r²SCAN+rVV10 released this share of a whole cycle's measured heat, which includes the film's condensation: 72% for Al₂O₃. RPBE has no dispersion term, so can put a state that dispersion binds, as it does a large adsorbed molecule, far too high. The methods' agreement is therefore also counted without it."], "members": [{"member": "Ga", "note": "Its own record lists a doubt. It lies at whichever site of one amorphous patch its own search chose, so a difference from another member can be that of their sites.", "r²SCAN+rVV10": -0.39, "HSE06-D3(BJ)": -0.34, "rev-vdW-DF2": -0.36, "RPBE": -0.82, "ωB97M-V": -0.36}, {"member": "In", "note": "Its own record lists a doubt. It lies at whichever site of one amorphous patch its own search chose, so a difference from another member can be that of their sites.", "r²SCAN+rVV10": -0.31, "HSE06-D3(BJ)": -0.23, "rev-vdW-DF2": -0.26, "RPBE": -0.63}], "agreement": {"margin": 0.03, "all methods but RPBE": {"on_each_member's_sign": {"agree": 2, "disagree": 0}, "on_each_pair's_order": {"agree": 1, "disagree": 0}}, "all methods": {"on_each_member's_sign": {"agree": 2, "disagree": 0}, "on_each_pair's_order": {"agree": 1, "disagree": 0}}, "HSE06-D3(BJ) against r²SCAN+rVV10": {"on_each_member's_sign": {"agree": 2, "disagree": 0}, "on_each_pair's_order": {"agree": 1, "disagree": 0}, "mean_difference": 0.065, "mean_absolute_difference_as_percent_of_the_mean_size": 18.6, "mean_absolute_difference_in_changes_between_members_as_percent_of_their_mean_size": 37.5}, "rev-vdW-DF2 against r²SCAN+rVV10": {"on_each_member's_sign": {"agree": 2, "disagree": 0}, "on_each_pair's_order": {"agree": 1, "disagree": 0}, "mean_difference": 0.04, "mean_absolute_difference_as_percent_of_the_mean_size": 11.4, "mean_absolute_difference_in_changes_between_members_as_percent_of_their_mean_size": 25.0}, "RPBE against r²SCAN+rVV10": {"on_each_member's_sign": {"agree": 2, "disagree": 0}, "on_each_pair's_order": {"agree": 1, "disagree": 0}, "mean_difference": -0.375, "mean_absolute_difference_as_percent_of_the_mean_size": 107.1, "mean_absolute_difference_in_changes_between_members_as_percent_of_their_mean_size": 137.5}}}]}